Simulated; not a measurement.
{"formula": "KNiPS4", "space_group": "P4_2/mnm", "property": "relaxed structure and formation energy", "method": {"name": "r²SCAN+rVV10", "program": "dft", "known_error": "On compounds with a large volume per atom in our tests, it missed measured formation enthalpies by 0.06 eV per atom and volumes by 1.7% on average. Its competing phases and elements may have used any of our builds. Put on one zero, their energies agreed within 0.13 meV per atom in nine of ten, but about one magnetic run in fifty ended in another state."}, "notes": ["A learned potential took the relaxation's first steps, and DFT finished it. No distortion of lower symmetry was looked for, except any that an order of spins or orbitals brings, so the crystal may be unstable against one.", "The hull is built from a list of measured and predicted phases of these elements, in the same method. Most of those were relaxed by a learned potential and then loosely by DFT, which in a few left the potential's cell as it was.", "In our tests the cohesive energies of 22 transition metals missed by 0.4 eV per atom on average, and a compound carries its elements' errors in proportion.", "A label such as Ni1 counts that element's sites, in the structure's order.", "Our list of phases has no other structure of this formula, so none was compared.", "The gap in r²SCAN+rVV10 is typically 20 to 30% too narrow, by our tests."], "structure": {"cell": {"a": 8.243, "c": 10.558}, "sites": [["K", "4d", 0, 0.5, 0.25], ["Ni", "2a", 0, 0, 0], ["Ni", "2b", 0, 0, 0.5], ["P", "4f", 0.2495, 0.2495, 0], ["S", "8i", 0.2337, 0.4969, 0], ["S", "8j", 0.1354, 0.1354, 0.1463]], "relaxed_in": "r²SCAN+rVV10", "before_relaxation": {"source": "a calculated one from the Materials Project", "space_group": "P4_2/mnm", "cell": {"a": 8.412, "c": 10.958}, "sites": [["K", "4d", 0, 0.5, 0.25], ["Ni", "2a", 0, 0, 0], ["Ni", "2b", 0, 0, 0.5], ["P", "4f", 0.2494, 0.2494, 0], ["S", "8i", 0.2377, 0.4938, 0], ["S", "8j", 0.1346, 0.1346, 0.14]]}}, "values": {"formation_energy_eV_per_atom": -0.713, "energy_above_hull_meV_per_atom": 19, "cohesive_energy_eV_per_atom": 3.81, "band_gap_eV": 1.2, "gap_is_direct": false, "least_direct_gap_eV": 1.22, "density_g_per_cm3": 2.38, "volume_Å3_per_atom": 25.62, "magnetic_order": "none", "dimensions_of_bonding": 3, "is_polar": false, "nearest_neighbours_Å": {"P–S": 2.04, "Ni–S": 2.19, "K–S": 3.27}, "neighbours": {"K": "8 S (4 at 3.27 and 4 at 3.39 Å) [distorted KS₈ triangular dodecahedron]", "Ni1": "4 S at 2.21 Å [NiS₄ square]", "Ni2": "4 S at 2.19 Å [NiS₄ square]", "P": "4 S at 2.04 Å", "S1": "1 P at 2.04 Å, 1 Ni at 2.19 Å (P–S–Ni 87°) and 2 K at 3.27 Å", "S2": "1 P at 2.04 Å, 1 Ni at 2.21 Å (P–S–Ni 86°) and 2 K at 3.39 Å"}, "lowest_mixture_of_other_formulas": [{"formula": "K4P2S6", "space_group": "P2_1/c", "share_of_atoms": 0.429, "formation_energy_eV_per_atom": -1.123, "structure_is_from": "the Materials Project"}, {"formula": "NiPS3", "space_group": "C2/m", "share_of_atoms": 0.357, "formation_energy_eV_per_atom": -0.428, "structure_is_from": "the Materials Project"}, {"formula": "NiS2", "space_group": "Pa-3", "share_of_atoms": 0.214, "formation_energy_eV_per_atom": -0.46, "structure_is_from": "the Materials Project"}], "energy_above_that_mixture_meV_per_atom": 19}, "notes_on_the_results": {"notes": ["Through its 4 S, each Ni shares edges with 2 P. Through its 4 S, P shares edges with 2 Ni. That count leaves out K.", "The formation energy is relative to bcc K, ferromagnetic fcc Ni, black P (measured enthalpies usually start from red P or else from white P, which lies higher) and orthorhombic S₈.", "The relaxed crystal is itself among the listed phases, one from the Materials Project, and the Materials Project or the COD lists a sample in its space group.", "No moments survive from a start with parallel spins.", "The band gap is indirect, from M to Γ. The least direct gap lies at Γ."]}, "run_times": {"relaxation_and_ground_state": ["r²SCAN+rVV10 single point, 2 runs (28 atoms): 11 s (64 k-points) and 13 s (18 k-points, spin-polarised) on 16 vCPUs (AMD EPYC).", "r²SCAN+rVV10 relaxation (28 atoms, 18 k-points, 6 steps): 14 s on 16 vCPUs (AMD EPYC).", "r²SCAN+rVV10 single point with band energies, 2 runs (28 atoms, 3×3×3 k-mesh): 10 s (bands at 14 k-points) and 13 s (bands at 26 k-points) on 16 vCPUs (AMD EPYC).", "Together these used 16 vCPU-minutes."]}}